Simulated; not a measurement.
{"film": "Ru", "face": "Ru(0001)", "precursor": "[RuCl2(CO)3]2", "co_reactants": ["CH3CH(CH3)OH"], "about": "A calculated cycle of thermal atomic layer deposition (ALD), in growth on one face of the film itself, so it says nothing of nucleation on another material. Its values are calculated, and use a measurement only where they say so. The precursor and the process may never have been tried, and volatility wasn't calculated. * marks an adsorbed species, (g) a gas and (s) a solid. Formulas show which atoms are joined, and no multiple bonds.", "caveat": "In rev-vdW-DF2's tests of this slab with Cl, CO and an adatom, a finer k-mesh than the energies' moved an energy of adsorption by up to 0.01 eV (0.5%), a wider cell (where the site was the same) by 0.01 eV (0.6%), and more held layers by 0.07 eV (3.3%), where the percentages are of those energies' mean size.", "series": ["Thermal ALD on Ru(0001) with CH3CH(CH3)OH, in which the metal's precursor changes", "Thermal ALD on Ru(0001) from [RuCl2(CO)3]2, in which the co-reactant changes", "Thermal ALD from [RuCl2(CO)3]2 and CH3CH(CH3)OH, in which the film or its face changes"], "conditions": "[RuCl2(CO)3]2 at 10 Pa for 2 s, then CH3CH(CH3)OH at 100 Pa for 10 s, each followed by 5 s in vacuum. Single RuCl2(CO)3 units are in equilibrium with larger molecules, which are taken to land as such units with no barrier.", "method": {"slab": "The slab was cut from the crystal at rev-vdW-DF2's lattice (a = 2.711, c = 4.276 Å), and is 6.4 Å thick, with its lowest 50% of atoms held.", "dft": "Plane-wave PAW DFT in our DFT code. Each adsorbed fragment and each step was calculated alone on a slab about 11 to 14 Å wide. Learned potentials proposed poses and paths, and rev-vdW-DF2 gave the structures and the adsorbates' harmonic vibrations. r²SCAN+rVV10, optB88-vdW and RPBE are single points on those. optB88-vdW is close kin to rev-vdW-DF2, so their agreement shows little. RPBE has no dispersion, and can leave a molecule unbound on those structures, which acts as a false barrier to its landing, so its kinetics means little for bulky precursors.", "network": "The steps were listed by rule: the loss of each ligand, the scissions of small fragments, chosen transfers of H and of ligands, and the ways to volatile products. A step outside that list may be faster. A metal complex or silane that any of our cycles doses is taken only in the pose in which it lands, even where a step makes it on the face. Some have a form that is lower by 0.2 to about 2 eV, so such a step can be far too slow. A larger ligand breaks down only by the one or two routes that a rough search with the learned potential PET-MAD found easiest, and takes H in one order. That choice matters: for one Ru precursor, adding other cycles' carbon fragments cut the growth 7 to 600 times, and the precursor's own deposition thousands of times.", "rates": "Harmonic transition-state theory, on the adsorbates' own modes less a saddle's lowest, with those under 50 cm⁻¹ raised to that, and ideal gases with their full entropy. There's no tunnelling, and equivalent paths count once. Diffusion and a molecule's landing in its adsorbed state are assumed to have no barrier. An atom joins or leaves a solid, with no barrier, as a bare adatom. On a flat face a lone one usually lies well above the solid, so the last ligand may leave more easily at a real step or island. A metal atom can also do so with one of the face's O, as at a kink, and in a further run with one halogen. Either can give etching, which may or may not be real. Where DFT's layers of a compound film's own elements, or of Al or Zn, gather into islands, atoms also pass straight between those and the solids, which can speed etching as well as growth, though a step's values are a lone adatom's. Other atoms first have to leave theirs.", "simulation": "Our own mean-field rate equations, with 15 sites a nm² and nothing fitted to measurements, ran from the clean face for up to 100 cycles. Residues can go on building up for thousands, so even a growth that isn't marked as still changing may later fall, or stop. By-products never return, one with a metal, Si or B but no C or H leaves no faster than its vapour pressure in that functional allows (where it isn't also a reactant, and the calculated solids and 100 Pa of O2 can make it up; RPBE's is often many powers of ten above the others', and can give false etching), and the face keeps its structure. In a cycle, residues stay on top and block the face, and a solid that their chemical potentials favour is only noted. The precursor was also run by itself, on the steps that all its cycles on this face share, and once more with its metal's carbides, nitrides, oxides and phosphides free to grow and one atomic layer of the film within reach. Any carbon of its own can also become graphite, with no barrier, in a third such run, and in no other. In those three its own O, and its N except on a nitride, are crowded as its other fragments are. No other solid has a surface of its own, so the model can miss the growth of an oxide that ends a real window. The cycles ended sooner only where they repeated exactly, or were very slow to integrate. Any others are marked as still changing if their deposit varied by over 5% plus 0.005 atoms a nm² in the last 30, unless they swing. A swing's mean can depend on the time steps. Bare foreign adatoms that are under 1e-20 a site name no solid, unless the face also holds islands of them, or bare carbon chains. A gas whose solids weren't calculated is assumed to have another halide's vapour pressure: RuCl3 takes RuI3's. In rev-vdW-DF2 at 300 °C, 37 pairs of one metal's like chlorides, bromides and iodides, of which at least one was under 100 Pa, differed by a mean 0.8 powers of ten (6% of the free energy of vaporisation), and Mo's and Rh's fluorides by up to 4.", "crowding": "A fragment's binding weakens as in DFT's layers of it, or of one with the same two or more atoms other than H, and steeply beyond the densest, which a small cell can make too sharp for a large ligand. Any other, and NH3, is raised by the layer's spreading pressure times its van der Waals footprint, and if it's volatile by at most its binding. Any attraction in DFT's layers is left out, unless single atoms gather into islands. A gas with a calculated vapour pressure counts as volatile above 1e-4 Pa, a sharp switch that can itself start or stop the growth. Only this cycle's own layers lend their curves, so another cycle on this face may crowd the same fragment differently. A molecule that may lie on top of the layer takes almost no room, so one that evaporates slowly can pile up past a layer. A metal complex's saddle is raised as its reactants are, and any other by the mean of its two sides. There are no hydrogen bonds between unlike species, so NH3 and H2O are hindered too much. In 5678 of our rev-vdW-DF2 calculations of a fragment or a saddle in a layer of another, made after this rule was chosen, the mean rise was 0.52 eV, and 0.80 eV by this rule, whose mean error was 0.50 eV (77% of the rises' mean size). 40% of those layers were of O, CO, Cl or F, and 75% on pure metals. A full layer can jam, since a step's products need their whole size in it, which can give a false lack of growth. Growth can be very sensitive to those sizes: making one residue 7% smaller cut one cycle's a hundredfold, and giving fragments that differ only in H their own sizes, in place of one, moved some onsets by over 200 K, in several functionals alike. The model also assumes that H crowds only H, that bare metal atoms crowd only each other, that a co-reactant's own O, N, halogen, Si, B, Al or Zn species crowd only each other (but for O beside a halide or oxide precursor), and that all the rest crowd each other. In DFT's layers those groups do crowd each other. The assumption stands in for a real layer's defects and for reactions on top of it, so the groups' amounts can add up to more than a real face holds. One further run has a single group. Where a layer was calculated in two cells, and its lone fragment binds more strongly in the wider one than in the narrower, that gain is left out, as is any smaller repulsion."}, "checks_against_measurements": ["This model missed our pass mark against published processes (70% of each outcome right, and temperatures within 50 K, better than guessing their median and 75% in order). So did an earlier version, whose cases guided its changes. It ran at its own doses, on flat faces, and is fitted to no case, but wasn't built blind to any. Growth counted, self-limited or not, at any temperature that the paper tried, unless one foreign solid stayed favoured. The figures are rev-vdW-DF2's. Its new cases are too few for a pass. Of 6 processes that grew the metal, it grew it in 3, but all of those are just old cases with one more dose. In 6 that grew an oxide or a nitride, it grew no metal, but nothing else either. For 7 precursors, its temperatures of decomposition were a mean 219 K from the published ones (42% of the absolute temperature; +162 K with its sign), or 120 K (23%; +40 K) if their carbon can become graphite, against 85 K for guessing their median. Many of the published ones are only upper bounds, and one is disputed. On the old cases, which are no test of the changes, it grew the metal in 19 of the 24 that did (RPBE in 4, and rev-vdW-DF2 in 2 if every adsorbate crowds every other), and wrongly in 3 of the 11 that didn't. It was off by 78 K (16%; +58 K) in 18 lowest reported temperatures of growth, against 47 K for guessing, and by 267 K (50%; +255 K) in 8 of decomposition, or 126 K (24%; +37 K) with graphite, against 86 K. Temperatures outside 50 to 650 °C count as those ends, and without graphite 9 of the 15 precursors didn't decompose below 650 °C. Most of the processes that grew the metal burn the ligands of Ru, Rh or Ir, and none confirms the model's growth from a chloride, or of a silicide or an aluminide.", "Against the tabulated enthalpies of 26 whole reactions of 12 precursors (halides, carbonyls and RuO₄), for each molecule of precursor, the mean absolute error was 1.57 eV (47% of the mean size) in rev-vdW-DF2, 1.59 (47%) in r²SCAN+rVV10, 1.94 (57%) in optB88-vdW and 1.76 (52%) in RPBE. Every one was too far uphill in every method, so the methods' spread doesn't show this error. VASP repeated three of them in all but RPBE, and was a further 0.05 to 0.36 eV uphill (2% to 13% of the error). In rev-vdW-DF2, 93 differences between them of over 0.3 eV (5.1 on average) were 15% off, and 95% had the right sign. So rev-vdW-DF2 missed our pass mark (0.5 eV and 15%). For 3 that burn two precursors' ligands, the mean absolute error was 5.53 eV (8.9% of the mean size) in rev-vdW-DF2, 4.46 (7.1%) in r²SCAN+rVV10, 5.67 (9.1%) in optB88-vdW and 4.88 (7.8%) in RPBE. So rev-vdW-DF2 missed our pass mark (the same).", "Against 15 barriers of small molecules on Ru, Rh, Ir and NiAl, derived from measurements (three are those of functionals that match molecular beams, one of them RPBE), the mean absolute error was 0.41 eV (46% of the mean size) in rev-vdW-DF2, 0.50 (55%) in r²SCAN+rVV10, 0.35 (39%) in optB88-vdW and 0.16 (18%) in RPBE. On average rev-vdW-DF2 put the 7 from the gas 0.56 eV (77%) too low, the 5 splittings on the surface 0.29 eV (31%) too low and the 3 recombinations 0.28 eV (22%) too high. In rev-vdW-DF2, 29 differences between them of over 0.2 eV (0.87 on average) were 58% off, and 86% had the right sign. So rev-vdW-DF2 missed our pass mark (0.2 eV and 25%, with differences under 50% off and 85% right in sign). RPBE met it. Trends between faces are barely tested. No measured case had a halogen, a precursor or a large ligand, or was on Mo or a silicide.", "Against 9 binding energies of H, O and small molecules on Ru, Rh and Ir, derived from measurements, the mean absolute error was 0.33 eV (29% of the mean size) in rev-vdW-DF2, 0.49 (43%) in r²SCAN+rVV10, 0.33 (29%) in optB88-vdW and 0.29 (25%) in RPBE. In rev-vdW-DF2, all of them were too strong. RPBE's error is mostly that of NH₃ and two alkanes, which it binds too weakly or not at all. In rev-vdW-DF2, 7 differences between them of over 0.2 eV (0.61 on average) were 25% off, and 100% had the right sign. So rev-vdW-DF2 missed our pass mark (0.2 eV and 25%, with differences under 50% off and 85% right in sign). Trends between faces are barely tested. No measured case had a halogen, a precursor or a large ligand, or was on Mo or a compound."], "this_network": {"fragments": 68, "steps": {"with a saddle": 91, "with no saddle on their lowest proposed path": 5, "with an estimated top": 5, "dropped, since a fragment of theirs falls apart by itself": 1}, "layers": 11}, "how_steps_are_given": "Each functional's list is the reaction energy and the barrier (electronic, in eV), and log10 of the rate constant per second at 200, 300 and 400 °C. All are for the bare face, and count from reactants that lie apart, so crowding changes them. A rate is the constant times each reactant's coverage, and a landing's is for one site at its dose's pressure. The bonds and the prefactor are rev-vdW-DF2's, and the prefactor goes with the electronic barrier at 300 °C. The lists of fastest steps rank only scissions, chosen transfers and desorption, and not additions or most other reverse steps, which may be faster.", "cycle": {"simulation": "rev-vdW-DF2's at 300 °C", "outcome": "unlimited growth", "its last cycle's balance for each Ru atom, to two figures, without traces but with side reactions, which an endless supply of gas can make huge": "RuCl2(CO)3(g) → Ru(s) + Cl2(g) + 3 CO(g)", "doubt": "For its gases to leave at 300 °C, the model's crowding has to weaken their binding: Cl2's by at least 3.2 eV. On a real face they may stay, or react in another way.", "route": "One closed route along that cycle's net flows, for one unit of Ru. Others run beside it, so its net reaction needn't be the balance. On balance this route takes up no CH3CH(CH3)OH.", "net": {"reaction": "RuCl2(CO)3(g) → Ru(s) + Cl2(g) + 3 CO(g)", "electronic energy, and free energy at 200, 300 and 400 °C with each gas at 1 bar, in eV": {"rev-vdW-DF2": [3.95, 1.84, 1.44, 1.04], "r²SCAN+rVV10": [4.35, 2.24, 1.84, 1.45], "optB88-vdW": [3.96, 1.85, 1.45, 1.06], "RPBE": [3.87, 1.76, 1.36, 0.97]}, "agreement": "The functionals agree on the sign at 300 °C, where they differ by up to 0.48 eV, or 32% of its mean size.", "by_other_methods": {"about": "Enthalpy at 298 K, partly from measurement. The gases and the solid's free atoms are in each method, in Gaussians, with rev-vdW-DF2's vibrations. The atoms condense by their elements' measured enthalpies of sublimation (CRC Handbook, 2000), and a compound forms from its elements in rev-vdW-DF2. It has no spin–orbit coupling, whose lowering of a heavy atom would put deposition further downhill. No rate or simulation uses it. Against the tabulated enthalpies of 12 reductions of gaseous halides and oxides by H₂, the mean absolute error was 0.46 eV (20% of the mean size) in ωB97M-V, 0.55 (23%) in ωB97M(2) and 0.35 (15%) in CCSD(T). So ωB97M-V missed our pass mark (0.5 eV and 15%). On the 26 reactions by which the slabs' methods were checked, the mean absolute error was 0.72 eV (21% of the mean size) in ωB97M-V, 0.85 (25%) in ωB97M(2) and 0.32 (9.4%) in CCSD(T). On the 3 that burn ligands, the mean absolute error was 1.68 eV (2.7% of the mean size) in ωB97M-V, 1.68 (2.7%) in ωB97M(2) and 0.32 (2.1%) in CCSD(T) (on the 1 that gave a value). No scored case had Rh or Ir.", "enthalpy_at_25_°C_eV": {"CCSD(T)": 2.89, "ωB97M-V": 2.52, "ωB97M(2)": 3.29}}}, "doses": [{"dose": "[RuCl2(CO)3]2", "sum": "RuCl2(CO)3(g) → Ru(s) + Cl2(g) + 3 CO(g)", "steps": [{"step": "RuCl2(CO)3(g) → RuCl2(CO)3*", "rev-vdW-DF2": [-4.84, 0.0, 1.3, 2.9, 3.6], "r²SCAN+rVV10": [-5.38, 0.0, 0.2, 2.0, 3.1], "optB88-vdW": [-4.75, 0.0, 0.9, 2.5, 3.5], "RPBE": [-2.7, 0.0, 3.7, 3.7, 3.6]}, {"step": "RuCl2(CO)3* → RuCl2(CO)2* + CO*", "note": "In DFT further bonds parted beyond its top.", "rev-vdW-DF2": [-0.64, 0.2, 10.5, 10.9, 11.1], "r²SCAN+rVV10": [-0.75, 0.15, 11.0, 11.3, 11.5], "optB88-vdW": [-0.64, 0.2, 10.5, 10.9, 11.1], "RPBE": [-0.65, 0.19, 10.6, 11.0, 11.2], "bonds_at_the_saddle": "Ru–C 3.13 Å", "log10_prefactor": 12.7}, {"step": "RuCl2(CO)2* → RuCl2(CO)* + CO*", "rev-vdW-DF2": [0.32, 0.51, 8.2, 9.2, 9.8], "r²SCAN+rVV10": [0.33, 0.54, 7.9, 8.9, 9.6], "optB88-vdW": [0.36, 0.52, 8.2, 9.1, 9.8], "RPBE": [0.26, 0.52, 8.1, 9.1, 9.7], "bonds_at_the_saddle": "Ru–C 3.18 Å", "log10_prefactor": 13.7}, {"step": "RuCl2(CO)* → RuCl2* + CO*", "rev-vdW-DF2": [-0.4, 0.15, 11.1, 11.4, 11.7], "r²SCAN+rVV10": [-0.45, 0.12, 11.4, 11.7, 11.9], "optB88-vdW": [-0.48, 0.1, 11.7, 11.9, 12.1], "RPBE": [-0.68, 0.0, 12.7, 12.7, 12.8], "bonds_at_the_saddle": "Ru–C 2.41 Å", "log10_prefactor": 12.7}, {"step": "RuCl2* → RuCl* + Cl*", "rev-vdW-DF2": [-0.32, 0.3, 9.5, 10.0, 10.4], "r²SCAN+rVV10": [-0.29, 0.32, 9.3, 9.9, 10.3], "optB88-vdW": [-0.29, 0.33, 9.2, 9.8, 10.2], "RPBE": [-0.48, 0.38, 8.6, 9.3, 9.8], "bonds_at_the_saddle": "Ru–Cl 3.02 Å", "log10_prefactor": 12.7}, {"step": "RuCl* → Ru* + Cl*", "rev-vdW-DF2": [-0.14, 0.43, 7.8, 8.6, 9.1], "r²SCAN+rVV10": [-0.18, 0.39, 8.2, 8.9, 9.4], "optB88-vdW": [-0.07, 0.47, 7.3, 8.2, 8.8], "RPBE": [0.21, 0.77, 4.1, 5.5, 6.5], "bonds_at_the_saddle": "Ru–Cl 2.69 Å", "log10_prefactor": 12.3}, {"step": "CO* → CO(g)", "times": "3", "rev-vdW-DF2": [2.03, 2.03, -5.3, -1.7, 0.8], "r²SCAN+rVV10": [2.22, 2.22, -7.3, -3.4, -0.6], "optB88-vdW": [1.99, 1.99, -4.8, -1.3, 1.1], "RPBE": [1.65, 1.65, -1.2, 1.7, 3.7], "log10_prefactor": 16.2}, {"step": "2 Cl* → Cl2(g)", "note": "No minimum was found for Cl2*, whose pieces stand for it.", "rev-vdW-DF2": [5.22, 5.22, -38.9, -29.4, -22.7], "r²SCAN+rVV10": [5.78, 5.78, -44.9, -34.3, -26.9], "optB88-vdW": [5.14, 5.14, -38.1, -28.7, -22.1], "RPBE": [4.19, 4.19, -28.0, -20.4, -15.0], "log10_prefactor": 16.5}, {"step": "Ru* → Ru(s)", "reaction_energy_eV": {"rev-vdW-DF2": -1.34, "r²SCAN+rVV10": -1.37, "optB88-vdW": -1.26, "RPBE": -1.24}}]}]}, "competing_reactions": {"fastest_steps_of_each_reactant_and_ligand": {"RuCl2(CO)3*": [{"step": "RuCl2(CO)3* → RuCl(CO)3* + Cl*", "note": "In DFT further bonds parted beyond its top.", "rev-vdW-DF2": [-0.9, 0.03, 12.0, 12.1, 12.1], "r²SCAN+rVV10": [-1.03, 0.02, 12.1, 12.1, 12.1], "optB88-vdW": [-0.8, 0.03, 12.0, 12.0, 12.1], "RPBE": [-0.64, 0.01, 12.2, 12.2, 12.2], "bonds_at_the_saddle": "Ru–Cl 3.18 Å", "log10_prefactor": 12.3}, {"step": "RuCl2(CO)3* → RuCl2(CO)2* + CO*", "values": "as above"}, {"step": "RuCl2(CO)3* + H* → RuCl(CO)3* + HCl*", "note": "Its top isn't a converged saddle, but is held where a learned potential's was.", "rev-vdW-DF2": [1.11, -5.7, -2.4, -0.1], "r²SCAN+rVV10": [1.15, 1.88, -7.4, -3.8, -1.3], "optB88-vdW": [1.13, 1.66, -5.0, -1.8, 0.4], "RPBE": [1.14, 1.49, -3.2, -0.3, 1.7], "log10_prefactor": 12.8}, {"step": "RuCl2(CO)3* → RuCl2(CO)3(g)", "rev-vdW-DF2": [4.84, 4.84, -33.4, -24.5, -18.3], "r²SCAN+rVV10": [5.38, 5.38, -39.2, -29.3, -22.4], "optB88-vdW": [4.75, 4.75, -32.5, -23.7, -17.6], "RPBE": [2.7, 2.7, -10.6, -5.7, -2.3], "log10_prefactor": 18.0}], "CH3CH(CH3)OH*": [{"step": "CH3CH(CH3)OH* → CH3CH(CH3)OH(g)", "rev-vdW-DF2": [0.91, 0.91, 7.3, 8.9, 9.9], "r²SCAN+rVV10": [1.1, 1.1, 5.3, 7.2, 8.5], "optB88-vdW": [0.97, 0.97, 6.7, 8.4, 9.5], "RPBE": [0.02, 0.02, 13.0, 13.1, 13.1], "log10_prefactor": 16.9}, {"step": "CH3CH(CH3)OH* → CH3CH(CH3)O* + H*", "rev-vdW-DF2": [-0.79, 0.7, 7.7, 8.6, 9.2], "r²SCAN+rVV10": [-0.89, 0.75, 7.1, 8.1, 8.8], "optB88-vdW": [-0.75, 0.75, 7.1, 8.1, 8.8], "RPBE": [-0.51, 0.87, 5.8, 7.1, 7.9], "bonds_at_the_saddle": "O–H 1.43 Å", "log10_prefactor": 14.7}, {"step": "CH3CH(CH3)OH* → CH3CH(CH2)OH* + H*", "rev-vdW-DF2": [-0.24, 0.6, 7.2, 8.1, 8.7], "r²SCAN+rVV10": [-0.37, 0.57, 7.5, 8.3, 8.9], "optB88-vdW": [-0.09, 0.71, 6.0, 7.1, 7.9], "RPBE": [0.12, 0.86, 4.4, 5.7, 6.7], "bonds_at_the_saddle": "C–H 1.52 Å", "log10_prefactor": 13.3}], "CO*": [{"step": "CO* → CO(g)", "values": "as above"}, {"step": "CO* → C* + O*", "rev-vdW-DF2": [-0.25, 2.03, -8.7, -5.1, -2.5], "r²SCAN+rVV10": [-0.44, 2.07, -9.1, -5.4, -2.8], "optB88-vdW": [-0.18, 2.13, -9.8, -5.9, -3.2], "RPBE": [0.21, 2.42, -12.9, -8.5, -5.4], "bonds_at_the_saddle": "C–O 1.77 Å", "log10_prefactor": 12.8}]}, "the_precursor_alone": {"about": "One dose and purge of the precursor on the clean face at 400 °C, in rev-vdW-DF2's simulation.", "gases_given_off_less_taken_up_per_nm2": {"CO(g)": 67, "RuCl2(CO)3(g)": -22, "Cl2(g)": 18, "[RuCl2(CO)3]2(g)": -0.29, "RuCl3(g)": 0.028}, "left_on_each_nm2": {"Cl*": 7.8}, "doubt": "For its gases to leave at 400 °C, the model's crowding has to weaken their binding: Cl2's by at least 2.9 eV. On a real face they may stay, or react in another way.", "one_of_its_routes": "RuCl2(CO)3(g) → Ru(s) + Cl2(g) + 3 CO(g)", "steps": [{"step": "RuCl2(CO)3(g) → RuCl2(CO)3*", "values": "as above"}, {"step": "RuCl2(CO)3* → RuCl2(CO)2* + CO*", "values": "as above"}, {"step": "RuCl2(CO)2* → RuCl2(CO)* + CO*", "values": "as above"}, {"step": "RuCl2(CO)* → RuCl2* + CO*", "values": "as above"}, {"step": "RuCl2* → RuCl* + Cl*", "values": "as above"}, {"step": "RuCl* → Ru* + Cl*", "values": "as above"}, {"step": "CO* → CO(g)", "times": "3", "values": "as above"}, {"step": "2 Cl* → Cl2(g)", "values": "as above"}, {"step": "Ru* → Ru(s)", "values": "as above"}]}, "by_thermodynamics": {"about": "Each reactant's most favourable overall reaction by itself or with the film, whatever its rate, among the calculated solids and this network's gases, by rev-vdW-DF2's free energy at 300 °C.", "[RuCl2(CO)3]2": {"reaction": "[RuCl2(CO)3]2(g) → 2 Ru(s) + 3 C(s) + 3 CO2(g) + 2 Cl2(g)", "electronic energy, and free energy at 200, 300 and 400 °C with each gas at 1 bar, in eV": {"rev-vdW-DF2": [2.17, -0.09, -0.54, -0.97], "r²SCAN+rVV10": [2.83, 0.57, 0.13, -0.3], "optB88-vdW": [2.59, 0.33, -0.11, -0.54], "RPBE": [2.49, 0.23, -0.21, -0.65]}, "agreement": "The functionals disagree on the sign at 300 °C, where they differ by up to 0.67 eV, or 271% of its mean size."}, "CH3CH(CH3)OH": {"reaction": "CH3CH(CH3)OH(g) → 1/2 C(s) + 1/2 CO2(g) + 2 CH4(g)", "electronic energy, and free energy at 200, 300 and 400 °C with each gas at 1 bar, in eV": {"rev-vdW-DF2": [-0.65, -1.7, -1.89, -2.07], "r²SCAN+rVV10": [-0.63, -1.68, -1.87, -2.05], "optB88-vdW": [-0.7, -1.75, -1.94, -2.12], "RPBE": [-0.94, -1.99, -2.18, -2.36]}, "agreement": "The functionals agree on the sign at 300 °C, where they differ by up to 0.31 eV, or 16% of its mean size."}}, "decomposition_in_the_gas": {"method": "Single points in Gaussian bases in our DFT code, on PBE0-D3(BJ) structures, for the single steps that a search with the learned potential OrbMol-v2 found likeliest. Saddles have transition-state theory's rates, and bonds that break without one a ceiling, from rejoining at every collision. The rates are for 10 Pa of the vapour in 100 Pa of N2, and are forward ones alone, so less is lost where the products rejoin. Surfaces, chains and routes of several steps aren't counted, and can be far faster. Against 5 measured rates of silanes' and aluminium alkyls' eliminations at high pressure, the rates were off by a mean factor of 18.1 in ωB97M-V, 19.8 in PBE0-D3(BJ) and 86.0 in r²SCAN-D4. As free-energy barriers, in ωB97M-V, 8 differences between them of over 0.2 eV (0.68 on average) were 29% off, and 100% had the right sign. So ωB97M-V missed our pass mark (tenfold, with differences under 50% off and 85% right in sign). No transition metal's rate was checked, nor the slowing at low pressure. These rates aren't in the simulation.", "[RuCl2(CO)3]2": {"fastest_at_400_°C": "Ru2Cl4(CO)6 → Ru2Cl4(CO)5 + CO", "doubts": ["Some of these results are doubtful; see the notes after them."], "log10 of a ceiling on the calculated channels' forward rate per second at 200, 300 and 400 °C": {"ωB97M-V": [6.9, 6.8, 6.8], "PBE0-D3(BJ)": [6.9, 6.8, 6.4], "r²SCAN-D4": [6.8, 6.8, 6.2], "ωB97M(2)": [6.9, 6.8, 6.8], "CCSD(T)": [6.9, 6.8, 6.8]}, "note": "The rate also counts the bridged molecule's own channels, which fade as it splits, so it can fall with temperature.", "notes_on_the_results": {"doubts": ["The splitting of Ru2Cl4(CO)6 isn't counted as decomposition. In ωB97M-V, under 0.1% of the formula units in 10 Pa are single RuCl2(CO)3 at 100 °C, and 6.03% at 400 °C. The total lacks their reactions with each other, and the oligomers' own channels, but for a neutral ligand's loss."]}}, "CH3CH(CH3)OH": {"fastest_at_400_°C": "CH3CH(CH3)OH → CH3CHCH2 + H2O", "log10 of the calculated channels' forward rate per second at 200, 300 and 400 °C": {"ωB97M-V": [-16.1, -10.9, -7.3], "PBE0-D3(BJ)": [-15.7, -10.5, -6.9], "r²SCAN-D4": [-14.0, -9.2, -5.6], "ωB97M(2)": [-16.6, -11.3, -7.6], "CCSD(T)": [-16.9, -11.6, -7.8]}}}}, "simulated_growth": {"about": "Simulated every 25 °C. Growth is the metal's atoms a nm² in the last cycle, and counts from 0.15. It's unlimited, as in chemical vapour deposition, if it's over 30 or if a dose of the precursor by itself still deposits over a quarter as much after 200 to 1,900 s of it, on the shared steps, which lack any traps or routes that this cycle's add. That deposit may then still be changing, by tenfold or more. What one reactant deposits otherwise is named at about that share, and etching is a net loss of the metal. Such rates assume an endless supply of gas. Self-limited growth needn't be saturated, since the cycle may clear the residues that stop a reactant by itself. A window is where growth is self-limited, the metal's share of the deposit is within 9 at.% of the film's, the precursor doesn't go on depositing with its residues, and no foreign solid is named. One is named only if it's favoured at the end of every dose (in unlimited growth, of the precursor's), among the elements and the incomplete set of compounds, nearly all binary, that were calculated. The face also has to hold over one atom a nm² of each of its foreign elements, even if only in whole ligands, so a solid may be favoured within a window too. Of several, the one that gains most for each of its atoms is named, though another may be more stable. All four functionals put every checked deposition from a halide, a carbonyl or RuO4 too far uphill, by about half of its enthalpy's mean size, so a lack of growth, or etching, may be false even where they agree.", "doubt": "The precursor's carbon has no sink in the model's main runs, so any that stays shuts the face, and limits the growth by assumption. A lack of deposition by the precursor alone, or a window's upper end, is therefore no sign that it's stable. In the other limit, if its carbon can also become graphite with no barrier, which may be too easy, the precursor alone first goes on depositing at 300 °C in rev-vdW-DF2. Only bare C atoms and chains become graphite, so any other fragments can jam the face, and delay that by over 100 K. RuCl3 (which is assumed to be as volatile as RuI3) leaves as fast as its vapour pressure in the model allows at 425 to 475 °C in rev-vdW-DF2; 375 to 550 °C in r²SCAN+rVV10; 425 to 525 °C in optB88-vdW. That rate is an upper bound, and the pressure can be several powers of ten off, so any etching, onset or end of growth there is unsure.", "rev-vdW-DF2": {"outcomes": {"50 to 275 °C": "no growth of Ru", "300 to 550 °C": "unlimited growth", "575 to 650 °C": "unlimited growth, with solid C favoured"}, "°C": [100, 150, 200, 250, 300, 350, 400], "Ru in a cycle": [0, 0, 0, 0.041, 0.38, 2.8, 18], "Ru from the precursor alone, with no sink for its carbon": [0, 0, 0, 0.019, 0.3, 2.7, 18], "Ru from the precursor alone, if its residues can form solids, and its carbon graphite, with no barrier": [0, 0, 0, 0.019, 0.3, 2.7, 18], "still_changing_in_the_last_cycle": "50 and 600 to 625 °C", "C left in broken ligands by its first dose": [0, 0, 0, 0, 0, 0, 0], "at_275_°C_where_the_cycles_give_no_growth": {"left_on_each_nm2": {"Cl*": 8.5}, "most_limiting_step": "2 Cl* → Cl2(g), in the dose and purge of [RuCl2(CO)3]2. Its barrier on the bare face is 5.22 eV. Made ten times faster both ways, it raises the growth a few cycles later from 0.15 to 0.4, the most of 6 tried that pile up no residue. Over the last 20 of 200 more cycles the mean growth is 0.4 with that haste, and 0.15 without."}}, "r²SCAN+rVV10": {"outcomes": {"50 to 325 °C": "no growth of Ru", "350 to 575 °C": "unlimited growth", "600 to 650 °C": "unlimited growth, with solid C favoured"}, "°C": [100, 150, 200, 250, 300, 350, 400], "Ru in a cycle": [0, 0, 0, 0, 0.025, 0.23, 1.4], "Ru from the precursor alone, with no sink for its carbon": [0, 0, 0, 0, 0.011, 0.17, 1.4], "Ru from the precursor alone, if its residues can form solids, and its carbon graphite, with no barrier": [0, 0, 0, 0, 0.011, 0.17, 1.4], "still_changing_in_the_last_cycle": "600 to 625 °C", "C left in broken ligands by its first dose": [0, 0, 0, 0, 0, 0, 0], "at_325_°C_where_the_cycles_give_no_growth": {"left_on_each_nm2": {"Cl*": 8.7}, "most_limiting_step": "2 Cl* → Cl2(g), in the dose and purge of [RuCl2(CO)3]2. Its barrier on the bare face is 5.78 eV. Made ten times faster both ways, it raises the growth a few cycles later from 0.092 to 0.26, the most of 6 tried that pile up no residue. Over the last 20 of 200 more cycles the mean growth is 0.26 with that haste, and 0.092 without."}}, "optB88-vdW": {"outcomes": {"50 to 275 °C": "no growth of Ru", "300 to 525 °C": "unlimited growth", "550 to 650 °C": "unlimited growth, with solid C favoured"}, "°C": [100, 150, 200, 250, 300, 350, 400], "Ru in a cycle": [0, 0, 0, 0.013, 0.18, 1.6, 12], "Ru from the precursor alone, with no sink for its carbon": [0, 0, 0, 0.0072, 0.14, 1.5, 12], "Ru from the precursor alone, if its residues can form solids, and its carbon graphite, with no barrier": [0, 0, 0, 0.0072, 0.14, 1.5, 12], "C left in broken ligands by its first dose": [0, 0, 0, 0, 0, 0, 0], "at_275_°C_where_the_cycles_give_no_growth": {"left_on_each_nm2": {"Cl*": 8.8}, "most_limiting_step": "2 Cl* → Cl2(g), in the dose and purge of [RuCl2(CO)3]2. Its barrier on the bare face is 5.14 eV. Made ten times faster both ways, it raises the growth a few cycles later from 0.058 to 0.2, the most of 6 tried that pile up no residue. Over the last 20 of 200 more cycles the mean growth is 0.2 with that haste, and 0.058 without."}}, "RPBE": {"outcomes": {"50 to 325 °C": "no growth of Ru", "350 to 650 °C": "unlimited growth"}, "°C": [100, 150, 200, 250, 300, 350, 400], "Ru in a cycle": [0, 0, 0, 0.0057, 0.04, 0.31, 1.9], "Ru from the precursor alone, with no sink for its carbon": [0, 0, 0, 0, 0.038, 0.3, 1.9], "Ru from the precursor alone, if its residues can form solids, and its carbon graphite, with no barrier": [0, 0, 0, 0, 0.038, 0.3, 1.9], "C left in broken ligands by its first dose": [0, 0, 0, 0, 0, 0, 0], "at_325_°C_where_the_cycles_give_no_growth": {"left_on_each_nm2": {"Cl*": 6.9}, "most_limiting_step": "2 Cl* → Cl2(g), in the dose and purge of [RuCl2(CO)3]2. Its barrier on the bare face is 4.19 eV. Made ten times faster both ways, it raises the growth a few cycles later from 0.11 to 0.46, the most of 11 tried that pile up no residue. Over the last 20 of 200 more cycles the mean growth is 0.46 with that haste, and 0.11 without."}}, "rev-vdW-DF2, if every adsorbate crowds every other": {"50 to 275 °C": "no growth of Ru", "300 to 600 °C": "unlimited growth", "625 to 650 °C": "unlimited growth, with solid C favoured"}, "rev-vdW-DF2, if a metal atom can join or leave the film with one halogen, as at a kink": {"50 to 275 °C": "no growth of Ru", "300 to 550 °C": "unlimited growth", "575 to 650 °C": "unlimited growth, with solid C favoured"}}, "one_simulated_cycle": {"about": "Cycle 3 of rev-vdW-DF2's simulation at 300 °C, on each nm². Only the largest amounts are given.", "doses": [{"dose": "[RuCl2(CO)3]2", "gases_given_off_less_taken_up": {"CO(g)": 1.1, "RuCl2(CO)3(g)": -0.38, "Cl2(g)": 0.3}, "left_after_its_purge": {"Cl*": 8.5}}, {"dose": "CH3CH(CH3)OH", "gases_given_off_less_taken_up": {"Cl2(g)": 0.072}, "left_after_its_purge": {"Cl*": 8.3}}]}, "simulated_window_up_to_400_°C": {"rev-vdW-DF2": "none", "r²SCAN+rVV10": "none", "optB88-vdW": "none", "RPBE": "none", "agreement": "No functional has one.", "rev-vdW-DF2, if every adsorbate crowds every other": "none", "rev-vdW-DF2, if a metal atom can join or leave the film with one halogen, as at a kink": "none"}}